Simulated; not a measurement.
{"formula": "Rb2W2O7", "space_group": "Pbam", "property": "band gap", "method": {"name": "HSE06, without phonons or spin–orbit coupling, but for the values that name the coupling", "program": "dft", "known_error": "In our tests on 25 oxides of early transition metals to which it gave 2 to 4 eV, HSE06 missed the measured gap, mostly an edge of absorption, by 0.4 eV on average, and was usually too wide."}, "notes": ["The change that spin–orbit coupling makes to the gap is from HSE06 made self-consistent with it.", "Coordinates of k are in the reciprocal axes of the conventional cell."], "caution": "The crystal's structure or ground state is in some doubt; see the notes after the results.", "structure": {"cell": {"a": 6.139, "b": 14.345, "c": 3.836}, "sites": [["Rb", "4g", 0.1706, 0.1699, 0], ["W", "4h", 0.2177, 0.4366, 0.5], ["O", "2b", 0, 0, 0.5], ["O", "4g", 0.226, 0.4494, 0], ["O", "4h", 0.0805, 0.5793, 0.5], ["O", "4h", 0.1935, 0.8199, 0.5]], "relaxed_in": "r²SCAN", "starting_structure": "a calculated one from the Alexandria database"}, "values": {"band_gap_eV": 3.35, "gap_type": "indirect", "valence_top_at": "zone-boundary point k = (0.5, 0.5, 0.5)", "conduction_bottom_at": "Γ", "least_direct_gap_eV": 4.21, "least_direct_gap_at": "Γ", "band_gap_with_spin_orbit_eV": 3.33, "least_direct_gap_with_spin_orbit_eV": 4.12}, "ground_state": {"method": "r²SCAN", "program": "dft", "energy_above_hull_meV_per_atom": 8, "band_gap_eV": 2.4, "band_gap_with_spin_orbit_eV": 2.38, "magnetic_order": "none"}, "notes_on_the_results": {"notes": ["The remaining notes are on the crystal's structure and ground state.", "The crystal lies 8 meV per atom above another structure of this formula, one from the Materials Project in space group P2_1/c."]}, "run_times": {"this_property": ["HSE06 single point with band energies, 2 runs (22 atoms): 22 s (18 k-points, bands at 1 k-point) and 2.4 min (24 k-points, bands at 6 k-points) on 16 vCPUs (Intel Xeon).", "HSE06+SOC single point with band energies (22 atoms, 18 k-points, bands at 1 k-point): 57 s on 32 vCPUs (Intel Xeon).", "Together these used 74 vCPU-minutes."]}}